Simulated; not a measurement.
{"formula": "Pd8AuSb2", "space_group": "C2/m", "property": "orbital make-up of the electronic states", "method": {"name": "r²SCAN, with Löwdin's projections of the states", "program": "our DFT code", "known_error": "In our tests on 61 crystals, our DFT code and VASP agreed within 0.05 eV on a centre and 1 point on a share nine times in ten, but another choice of orbitals often changes a share by 10 to 60% of itself, and typically moves a centre by 0.1 eV, or by 0.3 for an early metal's d and 0.7 for a metal's p."}, "notes": ["Our DFT code projects the states on free atoms' orbitals, made orthogonal by Löwdin's method, and our own script averages over energy, so counts and shares are approximate.", "A shell's centre is the mean energy of the middle 80% of its filled states, over all its element's atoms, and its marks are the means around their 10% and 90% points. Its count includes its share of the bonds, so a formally empty shell has one too.", "Energies are from the Fermi level, and states are counted down to −12 eV, or −17 for Sb 5s and Sb 5p. A shell may have gaps between its marks, so its centre is a mean and needn't be a level. Weight in a distant band can pull a mark far out, and the centre too.", "Densities of states are of both spins, and are converged to about 5%, except beside narrow peaks and in dips. Those at the Fermi level are averaged over about 0.1 eV, so beside a steep edge they take in its tail.", "The rest of the states lies in shells that aren't named, such as most elements' outer s, or in no orbital, as between the atoms. Most metals' empty p shells aren't projected on, so their neighbours' counts and shares take in part of that weight.", "These states are calculated without spin–orbit coupling, which would split Au 5d and Sb 5p."], "values": {"filled_shells": {"Pd 4d": {"electrons_per_atom": 9.4, "centre_eV": -2.73, "lower_mark_eV": -4.9, "upper_mark_eV": -1.0}, "Au 5d": {"electrons_per_atom": 9.7, "centre_eV": -3.98, "lower_mark_eV": -5.2, "upper_mark_eV": -1.5}, "Sb 5s": {"electrons_per_atom": 1.6, "centre_eV": -10.21, "lower_mark_eV": -11.6, "upper_mark_eV": -2.5}, "Sb 5p": {"electrons_per_atom": 3.1, "centre_eV": -4.67, "lower_mark_eV": -6.3, "upper_mark_eV": -1.1}}, "states_at_the_fermi_level_per_eV_per_atom": 0.48, "mean_states_per_eV_per_atom_in_ranges_from_the_fermi_level": {"−1.5 to 0 eV": 1.14, "−0.3 to 0 eV": 0.48, "0 to 0.3 eV": 0.45, "0 to 1.5 eV": 0.34}, "shares_at_the_fermi_level_percent": {"Pd 4d": 57, "Sb 5p": 18, "Sb 5s": 6, "Au 5d": 3, "the rest": 16}, "states_at_the_fermi_level_per_eV_per_atom_of_its_element": {"Pd 4d": 0.37, "Au 5d": 0.18, "Sb 5s": 0.16, "Sb 5p": 0.46}}, "structure": {"cell": {"a": 14.632, "b": 4.067, "c": 6.518, "beta": 111.1}, "sites": [["Pd", "4i", 0.0909, 0, 0.4597], ["Pd", "4i", 0.1742, 0, 0.9234], ["Pd", "4i", 0.3454, 0, 0.7749], ["Pd", "4i", 0.4641, 0, 0.2625], ["Au", "2a", 0, 0, 0], ["Sb", "4i", 0.2967, 0, 0.3293]], "relaxed_in": "r²SCAN", "starting_structure": "a calculated one from the Alexandria database"}, "ground_state": {"method": "r²SCAN", "program": "our DFT code", "energy_above_hull_meV_per_atom": 39, "magnetic_order": "none"}, "notes_on_the_results": {"notes": ["Within 1.5 eV of the Fermi level the density of states, per eV and atom and averaged over about 0.1 eV, is highest (1.89) at −1.20 eV. Within 1.5 eV of the Fermi level it is lowest (0.21) at +1.35 eV."]}, "run_times": {"this_property": ["Our DFT code, r²SCAN single point with density of states (11 atoms, 486 k-points, 3,179-point k-mesh for the density of states): 79 s on 16 vCPUs (AMD EPYC)."]}}